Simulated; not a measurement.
{"formula": "MoMn4SiC", "space_group": "Cmc2_1", "property": "Bader charges", "method": {"name": "r²SCAN, with Bader's analysis of the density", "program": "our DFT code", "known_error": "In our tests on over 100 crystals, our DFT code's and VASP's mean charges of an element differed by 0.01 e in the median, and by about 0.3 e at most, in perchlorates, where our DFT code's match a calculation with all the electrons."}, "notes": ["Sites are numbered by element in the order of the structure's list, and are given only where an element's atoms differ by 0.05 e or more.", "A Bader charge is not an oxidation state: in a salt it's usually smaller, and in an alloy it also counts how the atoms share the space.", "Our own script averages the atoms' charges, and gives any maximum of the density on a bond between two like atoms of a non-metal or metalloid to those atoms.", "Electrons between the atoms, as in an electride, count as an atom's unless the density has a maximum there.", "The remaining notes are on the crystal's structure and ground state.", "r²SCAN can give a metal moments that are too large, or that the real one lacks, and can choose the wrong order.", "r²SCAN's large moments on Mn made several metals' volumes over 5% too large in our tests."], "values": {"mean_charges_e": {"Mo": 0.35, "Mn": 0.44, "Si": -0.64, "C": -1.48}, "charges_of_unlike_sites_e": {"Mn1": 0.43, "Mn2": 0.57, "Mn3": 0.38, "Mn4": 0.31, "Mn5": 0.57}, "mean_basin_volumes_Å3": {"Mo": 15.2, "Mn": 10.6, "Si": 14.2, "C": 9.5}}, "structure": {"cell": {"a": 10.36, "b": 8.178, "c": 7.674}, "sites": [["Mo", "8b", 0.1502, 0.1627, 0], ["Mn", "4a", 0, 0.045, 0.3137], ["Mn", "4a", 0, 0.3718, 0.8098], ["Mn", "8b", 0.1225, 0.322, 0.3109], ["Mn", "8b", 0.1229, 0.4976, 0.5598], ["Mn", "8b", 0.1506, 0.1657, 0.6189], ["Si", "8b", 0.2495, 0.0803, 0.3092], ["C", "4a", 0, 0.3115, 0.5162], ["C", "4a", 0, 0.3166, 0.1027]], "relaxed_in": "r²SCAN", "starting_structure": "a calculated one from the Materials Project"}, "ground_state": {"method": "r²SCAN", "program": "our DFT code", "energy_above_hull_meV_per_atom": 11, "magnetic_order": "ferrimagnetic"}, "run_times": {"this_property": ["Our DFT code, r²SCAN single point with Bader charges (28 atoms, 288 k-points, spin-polarised): 2.0 min on 16 vCPUs (AMD EPYC)."]}}